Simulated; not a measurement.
{"formula": "ThNi", "space_group": "Pnma", "property": "orbital make-up of the electronic states", "method": {"name": "r²SCAN, with Löwdin's projections of the states", "program": "our DFT code", "known_error": "In our tests on 61 crystals, our DFT code and VASP agreed within 0.05 eV on a centre and 1 point on a share nine times in ten, but another choice of orbitals often changes a share by 10 to 60% of itself, and typically moves a centre by 0.1 eV, or by 0.3 for an early metal's d and 0.7 for a metal's p."}, "notes": ["Our DFT code projects the states on free atoms' orbitals, made orthogonal by Löwdin's method, and our own script averages over energy, so counts and shares are approximate.", "A shell's centre is the mean energy of the middle 80% of its filled states, over all its element's atoms, and its marks are the means around their 10% and 90% points. Its count includes its share of the bonds, so a formally empty shell has one too.", "Energies are from the Fermi level, and states are counted down to −12 eV, or −17 for Th 6d. A shell may have gaps between its marks, so its centre is a mean and needn't be a level. Weight in a distant band can pull a mark far out, and the centre too.", "Densities of states are of both spins, and are converged to about 5%, except beside narrow peaks and in dips. Those at the Fermi level are averaged over about 0.1 eV, so beside a steep edge they take in its tail.", "The rest of the states lies in shells that aren't named, such as most elements' outer s, or in no orbital, as between the atoms. Most metals' empty p shells aren't projected on, so their neighbours' counts and shares take in part of that weight.", "The d shell of Th is wide enough to take in part of the neighbours' states, so its weight in the filled states and at the Fermi level can be too high.", "The f shell of Th is empty in the free atom, so its count is mixed in from other states, and its weight in the filled states and at the Fermi level depends much on the projection.", "These states are calculated without spin–orbit coupling, which would split Th 5f and Th 6d."], "caution": "The crystal's structure or ground state is in some doubt; see the notes after the results.", "structure": {"cell": {"a": 14.01, "b": 4.272, "c": 5.728}, "sites": [["Th", "4c", 0.0338, 0.25, 0.2474], ["Th", "4c", 0.2838, 0.25, 0.0503], ["Ni", "4c", 0.1044, 0.25, 0.7666], ["Ni", "4c", 0.3554, 0.25, 0.5412]], "relaxed_in": "r²SCAN", "starting_structure": "a measured one from the Crystallography Open Database"}, "values": {"filled_shells": {"Th 6d": {"electrons_per_atom": 3.0, "centre_eV": -2.26, "lower_mark_eV": -4.1, "upper_mark_eV": -0.3}, "Th 5f": {"electrons_per_atom": 0.5, "centre_eV": -1.69, "lower_mark_eV": -3.1, "upper_mark_eV": -0.2}, "Ni 3d": {"electrons_per_atom": 8.8, "centre_eV": -2.25, "lower_mark_eV": -3.1, "upper_mark_eV": -1.4}}, "states_at_the_fermi_level_per_eV_per_atom": 0.8, "mean_states_per_eV_per_atom_in_ranges_from_the_fermi_level": {"−1.5 to 0 eV": 0.79, "−0.3 to 0 eV": 0.9, "0 to 0.3 eV": 0.75, "0 to 1.5 eV": 1.13}, "shares_at_the_fermi_level_percent": {"Th 6d": 51, "Ni 3d": 19, "Th 5f": 15, "the rest": 15}, "states_at_the_fermi_level_per_eV_per_atom_of_its_element": {"Th 6d": 0.82, "Th 5f": 0.24, "Ni 3d": 0.31}}, "ground_state": {"method": "r²SCAN", "program": "our DFT code", "energy_above_hull_meV_per_atom": 0, "magnetic_order": "ferromagnetic", "kind_of_order_is_decided_in_this_method": false}, "notes_on_the_results": {"notes": ["Within 1.5 eV of the Fermi level the density of states, per eV and atom and averaged over about 0.1 eV, is highest (1.44) at +1.30 eV. Within 1.5 eV of the Fermi level it is lowest (0.58) at −1.20 eV.", "The remaining notes are on the crystal's structure and ground state.", "The magnetic order is undecided, since the lowest states are too close to rank with confidence. DFT often gives a metal weak moments that the real one lacks, so this one's may not be real."]}, "run_times": {"this_property": ["Our DFT code, r²SCAN single point with density of states (16 atoms, 144 k-points, 900-point k-mesh for the density of states, spin-polarised): 3.3 min on 16 vCPUs (AMD EPYC)."]}}